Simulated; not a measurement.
{"material": "amorphous SiO₂/largely crystalline HfO₂ with an oxide layer of Ga, at 10.9×10¹⁴ cations/cm²", "family": "thinner and thicker dipole layers between amorphous silica and largely crystalline hafnia", "design": {"dopant": "Ga", "codopant": null, "share": 50, "cations": 12}, "added_cations_1e14_per_cm2": {"Ga": 10.88}, "method": "Learned potentials made this structure. NEP89 quenched the two films, and PET-MAD relaxed them, and then, with every mass set to 25 u, melted the middle of the stack at 5000 K, held it at 3200 K for 4.5 ps, cooled it to 1400 K in 9 ps and then to 100 K, and relaxed it. r²SCAN at 500 eV (PAW, Γ point, dipole correction) then relaxed it for up to 12 steps, towards 0.12 eV/Å. Atoms tagged 0 stayed where the potentials put them, and those tagged 2 moved as one body. The undoped stacks' and crystalline oxides' values were calculated beforehand in the DFT code, with the same PAW files. A threshold shift is the vacuum step of a blank, which is the same stack with a layer of HfO₂, less this stack's. The blank's layer has as many cations as this one. What HSE06 adds to the blank is taken from a blank with eight. No cell was tested for whether bonds still join the silica to the hafnia.", "check_against_measurements": "At this dose the method failed its check. With La, Al and Y, mean shifts from the blank were 0.37 V off, where predicting no shift gives 0.29, though the three came out in the measured order. From the stack with no layer, which wasn't the check's zero, they were 0.20 V off. The measured values were interpolated or scaled from other doses, and the other elements and quantities are unchecked at this one. No measured shift was compared for Ga.", "limits": "There is no silicon channel, gate metal or fixed charge, and the layer was put at the interface by hand. The potentials have no explicit long-range electrostatics. PET-MAD's energies favour large dipoles more than r²SCAN's do, so it probably exaggerates differences between layers. The slab's free faces can set its gap. The melt's height is fixed by an assumed volume for each oxide, which the added thickness mostly repeats.", "note": "This is one small glass. Its step scatters from glass to glass by 0.6 to 1.2 V, depending on the layer, so only the mean of many is a prediction. A state's shares are as the DFT code divides it among the atoms, and another division would give other shares.", "zero_of_the_shifts": "The blank only adds HfO₂ to HfO₂, which should shift nothing, yet its vacuum step lies 0.41 ± 0.05 V from that of the stack with no layer, for an unknown cause. So the zero of these shifts is unsure by about that much, and those from the blank were mostly more negative than the measured ones.", "threshold_shift_of_all_cells_V": {"mean": 0.132, "standard_error": 0.076, "cells": 128, "mean_from_the_stack_with_no_layer": 0.542}, "r2SCAN": {"vacuum_step_hafnia_less_silica_eV": -1.94, "slab_gap_eV": 3.877, "highest_filled_state_shares": {"O": 0.95, "Si": 0.0, "Hf": 0.0, "Ga": 0.04}, "lowest_empty_state_shares": {"O": 0.58, "Si": 0.03, "Hf": 0.08, "Ga": 0.31}, "threshold_shift_V": 0.911, "largest_force_left_eV_per_angstrom": 0.108, "dopants": {"Ga": {"effective_coordination_number": 3.91, "oxygen_bond_angstrom": 1.851, "share_of_its_oxygens_on_Si": 0.34, "share_of_its_oxygens_on_Hf": 0.47}}, "Si_O_Si_bridges": 43, "oxygens_on_one_Si": 10, "O_O_bonds": 0}, "structure_from_the_learned_potentials": {"cell_angstrom": [10.5, 10.5, 30.0], "elements": "O Si O Si O O Si Si O Si O Si O O O O Si O O O O Si Si O O O Si O O O O O Si O O O O Si O O O O Si O O Si Si Si O O O Si O O Si O O O O O O Si Si O O O O O Si Si Si Si O Hf O O Hf O O O Hf Hf O O O Hf O Hf O Hf O O Hf O O O O Hf O O O O O Hf Hf O O Hf Hf O O Hf Hf O Hf O O Hf O O O O O O O O Hf O Hf O Hf O O O O O O Hf O O O Hf Hf Hf Ga Ga O O O Ga O O O Ga Ga O O O Ga O Ga Ga O Ga Ga O Ga O O O O O O Ga", "tags": "001110000111110001010111100110010101011101101011111100110110000000000011112222222112121111212222121111112121222222222121111222211122121211112111111111111111111111111111111111", "positions_angstrom": [[10.264, 2.8, 5.58], [2.263, 7.018, 7.124], [4.473, 3.673, 17.534], [6.89, 9.522, 12.072], [2.211, 7.114, 15.388], [3.798, 2.827, 8.369], [10.419, 5.594, 7.62], [8.931, 3.667, 6.089], [3.517, 6.931, 6.121], [4.373, 7.955, 12.447], [6.14, 2.284, 9.378], [5.079, 3.563, 9.449], [9.858, 4.336, 11.81], [4.206, 0.901, 10.431], [2.628, 7.058, 8.705], [5.298, 7.05, 7.945], [6.586, 6.3, 8.537], [0.446, 0.114, 11.23], [7.691, 7.498, 8.602], [9.124, 6.546, 10.677], [1.378, 5.684, 6.941], [4.746, 0.222, 13.593], [3.746, 2.106, 11.492], [10.304, 2.025, 12.722], [1.372, 4.639, 17.046], [4.754, 1.205, 6.428], [3.985, 2.627, 6.765], [6.707, 10.471, 10.766], [10.445, 6.671, 12.881], [5.816, 10.239, 8.398], [1.142, 0.468, 6.21], [9.346, 5.489, 18.805], [9.658, 3.0, 8.65], [2.227, 2.523, 11.922], [2.437, 2.69, 6.216], [4.256, 6.92, 13.669], [10.167, 6.987, 8.396], [3.642, 6.373, 15.077], [4.323, 3.48, 10.876], [3.461, 9.49, 17.142], [7.506, 3.908, 5.302], [1.265, 8.317, 10.615], [5.709, 0.727, 9.73], [3.308, 9.922, 7.52], [7.833, 2.558, 12.368], [5.055, 7.336, 6.358], [0.427, 9.564, 10.045], [9.087, 7.558, 9.428], [5.779, 5.106, 9.582], [6.386, 0.001, 13.338], [9.393, 9.085, 9.752], [10.359, 5.834, 11.52], [1.452, 8.335, 6.616], [1.031, 9.946, 8.617], [2.243, 7.088, 10.29], [1.248, 3.521, 14.384], [5.306, 8.948, 6.134], [1.325, 5.821, 10.773], [5.923, 8.206, 11.989], [5.923, 6.235, 5.492], [10.247, 4.506, 8.802], [1.723, 9.815, 7.195], [6.281, 4.722, 6.064], [6.855, 5.044, 7.553], [4.933, 3.802, 6.136], [8.547, 2.899, 7.472], [9.44, 5.187, 6.399], [0.447, 2.175, 8.065], [0.943, 2.064, 6.495], [4.836, 10.209, 7.093], [1.366, 2.368, 13.298], [9.261, 2.848, 11.706], [9.722, 0.447, 18.845], [0.572, 9.262, 19.247], [0.599, 6.41, 24.634], [0.594, 8.852, 24.696], [9.349, 2.464, 24.273], [2.345, 6.459, 22.675], [4.094, 6.409, 24.632], [2.346, 1.212, 22.691], [2.345, 7.705, 24.264], [7.54, 4.226, 19.12], [4.546, 6.91, 16.324], [9.345, 9.184, 22.882], [4.126, 5.273, 21.077], [5.848, 2.464, 24.273], [4.126, 0.006, 21.029], [5.816, 1.246, 20.545], [6.939, 4.98, 16.961], [2.292, 6.507, 20.518], [5.842, 6.463, 22.675], [2.297, 10.465, 19.172], [0.598, 5.046, 23.157], [2.346, 3.93, 22.876], [7.597, 8.852, 24.698], [0.596, 3.608, 24.692], [7.686, 0.43, 20.945], [9.346, 7.708, 24.266], [6.401, 3.049, 20.192], [3.958, 7.831, 20.725], [6.062, 2.826, 14.851], [7.219, 2.52, 17.704], [10.16, 2.895, 17.33], [9.311, 6.743, 20.501], [4.096, 10.298, 23.174], [0.555, 0.044, 21.061], [9.349, 6.46, 22.679], [0.46, 4.123, 18.933], [7.597, 10.3, 23.176], [5.848, 3.934, 22.878], [7.597, 1.166, 24.65], [2.347, 2.461, 24.274], [0.596, 10.298, 23.174], [9.35, 3.93, 22.874], [7.6, 5.046, 23.155], [0.6, 1.164, 24.65], [4.094, 8.85, 24.694], [9.505, 1.389, 20.584], [4.097, 1.164, 24.649], [4.608, 0.327, 15.161], [2.421, 4.889, 19.277], [5.656, 5.4, 19.089], [0.923, 2.536, 20.157], [5.847, 9.188, 22.886], [7.6, 3.609, 24.688], [5.847, 1.216, 22.691], [5.845, 7.706, 24.264], [7.409, 7.899, 20.542], [7.406, 8.91, 18.669], [8.259, 9.921, 17.0], [4.096, 5.046, 23.157], [2.345, 9.184, 22.883], [7.63, 5.377, 20.931], [9.347, 1.21, 22.693], [0.476, 5.305, 20.907], [7.594, 6.411, 24.628], [0.564, 9.004, 17.09], [2.381, 1.31, 20.615], [9.079, 3.109, 19.73], [2.286, 7.813, 18.752], [4.096, 3.607, 24.69], [8.782, 1.462, 17.158], [4.011, 9.269, 19.218], [5.722, 6.755, 20.63], [9.57, 9.066, 15.998], [5.796, 6.457, 17.476], [9.312, 8.287, 19.097], [5.817, 10.394, 19.0], [2.407, 2.021, 16.691], [9.329, 7.918, 13.457], [8.368, 9.015, 12.362], [1.686, 0.9, 13.935], [9.234, 2.46, 10.115], [0.163, 3.947, 15.798], [6.017, 3.389, 16.513], [3.568, 7.344, 11.183], [7.493, 7.311, 17.425], [4.405, 1.623, 12.88], [2.927, 3.765, 16.43], [10.228, 9.397, 14.247], [8.378, 6.102, 16.267], [3.242, 0.566, 16.248], [3.954, 2.416, 20.121], [2.222, 8.118, 16.858], [0.315, 0.069, 13.016], [3.625, 4.769, 15.086], [4.169, 4.119, 19.424], [8.727, 1.512, 15.205], [5.519, 7.915, 18.754], [3.926, 9.463, 12.934], [0.65, 7.814, 20.71], [9.2, 4.838, 15.356], [8.756, 7.592, 15.199], [7.434, 2.04, 14.045]]}, "structure_after_r2SCAN": {"cell_angstrom": [10.5, 10.5, 30.0], "elements": "O Si O Si O O Si Si O Si O Si O O O O Si O O O O Si Si O O O Si O O O O O Si O O O O Si O O O O Si O O Si Si Si O O O Si O O Si O O O O O O Si Si O O O O O Si Si Si Si O Hf O O Hf O O O Hf Hf O O O Hf O Hf O Hf O O Hf O O O O Hf O O O O O Hf Hf O O Hf Hf O O Hf Hf O Hf O O Hf O O O O O O O O Hf O Hf O Hf O O O O O O Hf O O O Hf Hf Hf Ga Ga O O O Ga O O O Ga Ga O O O Ga O Ga Ga O Ga Ga O Ga O O O O O O Ga", "tags": "001110000111110001010111100110010101011101101011111100110110000000000011112222222112121111212222121111112121222222222121111222211122121211112111111111111111111111111111111111", "positions_angstrom": [[10.264, 2.8, 5.58], [2.263, 7.018, 7.124], [4.297, 3.826, 17.382], [6.897, 9.577, 12.043], [2.004, 7.222, 15.128], [3.798, 2.827, 8.369], [10.419, 5.594, 7.62], [8.931, 3.667, 6.089], [3.517, 6.931, 6.121], [4.377, 8.022, 12.387], [6.136, 2.312, 9.363], [5.064, 3.58, 9.431], [9.876, 4.334, 11.8], [4.181, 0.916, 10.372], [2.628, 7.058, 8.705], [5.298, 7.05, 7.945], [6.586, 6.3, 8.537], [0.51, 0.115, 11.22], [7.691, 7.498, 8.602], [9.129, 6.546, 10.668], [1.378, 5.684, 6.941], [4.744, 0.275, 13.546], [3.728, 2.117, 11.436], [10.293, 2.009, 12.691], [1.206, 4.827, 16.879], [4.754, 1.205, 6.428], [3.985, 2.627, 6.765], [6.7, 10.544, 10.763], [10.44, 6.693, 12.868], [5.816, 10.239, 8.398], [1.142, 0.468, 6.21], [9.109, 5.718, 18.559], [9.658, 3.0, 8.65], [2.214, 2.496, 11.919], [2.437, 2.69, 6.216], [4.237, 7.006, 13.615], [10.167, 6.987, 8.396], [3.454, 6.48, 14.942], [4.284, 3.506, 10.844], [3.074, 9.664, 16.852], [7.506, 3.908, 5.302], [1.227, 8.292, 10.606], [5.698, 0.756, 9.703], [3.308, 9.922, 7.52], [7.811, 2.58, 12.293], [5.055, 7.336, 6.358], [0.429, 9.562, 10.037], [9.089, 7.565, 9.421], [5.766, 5.115, 9.574], [6.394, 0.044, 13.337], [9.393, 9.097, 9.741], [10.367, 5.842, 11.513], [1.452, 8.335, 6.616], [1.031, 9.946, 8.617], [2.237, 7.092, 10.281], [1.139, 3.621, 14.28], [5.306, 8.948, 6.134], [1.343, 5.814, 10.784], [5.934, 8.262, 11.959], [5.923, 6.235, 5.492], [10.247, 4.506, 8.802], [1.723, 9.815, 7.195], [6.281, 4.722, 6.064], [6.855, 5.044, 7.553], [4.933, 3.802, 6.136], [8.547, 2.899, 7.472], [9.44, 5.187, 6.399], [0.447, 2.175, 8.065], [0.943, 2.064, 6.495], [4.836, 10.209, 7.093], [1.328, 2.417, 13.274], [9.251, 2.862, 11.678], [9.53, 0.668, 18.616], [0.326, 9.44, 19.023], [0.344, 6.638, 24.405], [0.339, 9.08, 24.467], [9.093, 2.692, 24.044], [2.09, 6.687, 22.446], [3.839, 6.637, 24.404], [2.091, 1.44, 22.462], [2.09, 7.933, 24.036], [7.306, 4.424, 18.911], [4.218, 7.04, 16.267], [9.09, 9.412, 22.653], [3.898, 5.495, 20.863], [5.592, 2.692, 24.044], [3.868, 0.212, 20.795], [5.546, 1.45, 20.309], [6.73, 5.151, 16.759], [2.054, 6.721, 20.286], [5.587, 6.691, 22.446], [2.028, 10.656, 18.952], [0.343, 5.274, 22.928], [2.09, 4.158, 22.647], [7.341, 9.08, 24.468], [0.341, 3.836, 24.463], [7.429, 0.631, 20.69], [9.09, 7.936, 24.037], [6.11, 3.266, 19.944], [3.691, 8.063, 20.479], [5.995, 2.925, 14.699], [7.043, 2.696, 17.516], [9.939, 3.12, 17.148], [9.049, 6.957, 20.281], [3.841, 10.526, 22.944], [0.304, 0.251, 20.847], [9.093, 6.688, 22.45], [0.237, 4.336, 18.747], [7.342, 10.528, 22.947], [5.592, 4.162, 22.649], [7.342, 1.394, 24.421], [2.091, 2.69, 24.045], [0.341, 10.526, 22.945], [9.094, 4.158, 22.645], [7.344, 5.274, 22.926], [0.344, 1.393, 24.421], [3.839, 9.078, 24.465], [9.264, 1.593, 20.359], [3.842, 1.392, 24.42], [4.483, 0.458, 15.088], [2.205, 5.067, 19.109], [5.436, 5.625, 18.889], [0.676, 2.73, 19.934], [5.592, 9.416, 22.657], [7.344, 3.837, 24.459], [5.591, 1.444, 22.462], [5.59, 7.934, 24.036], [7.131, 8.112, 20.361], [7.126, 9.14, 18.493], [7.981, 10.11, 16.839], [3.84, 5.274, 22.928], [2.09, 9.412, 22.654], [7.396, 5.581, 20.713], [9.092, 1.439, 22.464], [0.219, 5.514, 20.684], [7.339, 6.639, 24.399], [0.262, 9.069, 16.922], [2.128, 1.498, 20.387], [8.84, 3.338, 19.566], [2.039, 7.979, 18.524], [3.84, 3.835, 24.461], [8.606, 1.649, 16.983], [3.735, 9.479, 18.918], [5.45, 6.994, 20.407], [9.271, 9.24, 15.845], [5.597, 6.646, 17.282], [9.03, 8.551, 18.965], [5.532, 10.616, 18.758], [2.247, 2.172, 16.542], [9.298, 7.936, 13.389], [8.384, 9.085, 12.294], [1.662, 0.956, 13.996], [9.247, 2.444, 10.105], [0.004, 4.148, 15.63], [5.81, 3.537, 16.331], [3.576, 7.402, 11.131], [7.278, 7.497, 17.29], [4.451, 1.663, 12.794], [2.744, 3.9, 16.294], [10.196, 9.426, 14.189], [8.209, 6.264, 16.177], [2.865, 0.698, 15.82], [3.695, 2.63, 19.956], [1.937, 8.214, 16.618], [0.274, 0.1, 12.985], [3.485, 4.876, 14.945], [3.979, 4.316, 19.243], [8.675, 1.527, 15.036], [5.264, 8.135, 18.528], [3.928, 9.532, 12.86], [0.409, 8.008, 20.488], [9.067, 5.071, 15.189], [8.496, 7.747, 15.046], [7.324, 2.046, 13.934]]}, "run_times": ["melt and quench of 2 cells with the learned potential PET-MAD, 64 runs (174 atoms): 2,351 to 6,699 s each on 4 vCPUs (AMD EPYC, Intel Xeon).", "r²SCAN relaxation, 128 runs (174 atoms): 99 to 1,350 s each on 16 vCPUs (AMD EPYC, Intel Xeon).", "HSE06 single point, 4 runs (174 atoms): 418 to 975 s each on 16 vCPUs (AMD EPYC, Intel Xeon)."]}